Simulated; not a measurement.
{"formula": "Li2GeF6", "space_group": "P4_2/mnm", "property": "point defect", "of": {"defect": "As on Ge's site"}, "method": {"name": "HSE06 supercell at one k-point, with the atoms held where r²SCAN left them after a search in PBEsol, and corrected for its size", "program": "VASP 6.6.1, with our DFT code for the band gap and the permittivities, and pydefect 0.10.1 for the correction"}, "notes": ["Charges from +1 to −1 were calculated, in a supercell of 90 atoms whose images lie 9.9 Å apart. There, at one mean-value k-point, away from Γ, VASP relaxed ten defect structures with PBEsol, and then, with r²SCAN, the best at each charge that the defect held. A relaxation stops, often at its first step in the second functional, once it is predicted to gain under 4 meV more in the first or 8 meV in the second, and that gain is counted. One that runs out of steps may have up to 50 meV left. The size correction (after Kumagai and Oba) uses a static permittivity of 5.6 to 6.3 by axis.", "Only the nearest neighbours are listed, so longer bonds may be left out.", "The remaining notes are on the crystal's structure and ground state.", "The gap of a halide in r²SCAN is typically 25 to 35% too narrow, by our tests."], "caution": "Some of these results are doubtful; see the notes after them.", "structure": {"cell": {"a": 4.558, "c": 8.756}, "sites": [["Li", "4e", 0, 0, 0.3384], ["Ge", "2a", 0, 0, 0], ["F", "4f", 0.2805, 0.2805, 0], ["F", "8j", 0.3096, 0.3096, 0.3493]], "relaxed_in": "r²SCAN", "starting_structure": "a calculated one from the Materials Project"}, "values": {"host_band_gap_eV": 8.81, "stable_charges": [1, -1], "transition_levels": [{"charges": "+1/-1", "above_valence_band_eV": 5.41, "below_conduction_band_eV": 3.4}]}, "ground_state": {"method": "r²SCAN", "program": "our DFT code", "energy_above_hull_meV_per_atom": 0, "magnetic_order": "none"}, "notes_on_the_results": {"notes": ["VASP then ran HSE06 on three of the defect's structures and on the perfect cell, with the atoms held. Those are the states that were stable in r²SCAN or might become so, and the hybrid hasn't tested any other charge. The valence-band top is the perfect cell's highest level, moved by r²SCAN's step from its k-point to the true top, and the gap of 8.8 eV is HSE06's by our DFT code.", "As the Fermi level rises through the gap, the defect's charge goes from +1 to −1. (+1/−1) lies 5.41 eV above the valence-band top and 3.40 eV below the conduction-band bottom. It takes more than one electron at once (negative U), and there the charge 0 lies 0.14 eV higher.", "Counting from the valence-band top, the study from r²SCAN's energies, in the same gap, has (+1/−1) at 5.33 eV.", "At a charge of +1, it has 6 F at 1.75 Å, where Ge had 6 F at 1.80 Å. At a charge of −1, it has 6 F at 2.03 to 2.05 Å, where Ge had 6 F at 1.80 Å.", "HSE06 often makes so wide a gap too narrow, by a few tenths of an eV or, in the widest, by over 2 eV, so levels may lie further from one edge or both than is given, and one just inside the true gap may be missed."], "on_the_method": {"known_error": "Twenty donors' levels were 0.13 eV from measured ones on average, but the eight deeper than 0.1 eV were 0.3 off and the worst 1.2."}}, "run_times": {"this_property": ["Our DFT code, r²SCAN single point (18 atoms, 75 k-points): 6 s on 4 vCPUs (AMD EPYC).", "Our DFT code, HSE06 single point with band energies (18 atoms, 32 k-points, bands at 1 k-point): 19 s on 16 vCPUs (Intel Xeon).", "Our DFT code, r²SCAN single point with band energies (18 atoms, 128 k-points, bands at 4 k-points): 16 s on 4 vCPUs (Intel Xeon).", "Our DFT code, r²SCAN DFPT Γ-point phonons, permittivity and Born charges with their ground state (18 atoms, 75 k-points, further k-points of its own for the field's response): 36 s on 16 vCPUs (AMD EPYC).", "pydefect, finite-size charge corrections, 11 runs: 2 to 3 s each on 4 vCPUs, summing to 24 s.", "Its runs, timed or not, include those on the perfect crystal, and the semilocal search for the defect's structures."]}}